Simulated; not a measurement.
{"formula": "MgAl2O4", "space_group": "Pnma", "property": "dielectric response", "method": {"name": "r²SCAN perturbation theory, at 0 K", "program": "dft", "known_error": "In our tests against measurements, in r²SCAN, electronic permittivities of main-group and closed-shell compounds were typically 4% too high (65 crystals), and static ones under 20 were 4% off (85, mostly measured at room temperature)."}, "notes": ["The indices and the reflectance, at normal incidence, hold well below the gap and above the vibrations, and the polarisability is by Clausius and Mossotti's relation. A single permittivity is a mean over directions, and the single index and the reflectance follow from the mean electronic permittivity. The principal indices are listed lowest first, and the birefringence is their spread.", "Tensors have x along a and y in the plane of a and b, and a Born tensor is that of the atom at its site's listed position, with a row for each direction of the field. An element's sites are numbered in the structure's order.", "The listed frequencies are harmonic, at Γ and transverse, with each degenerate set given once. Stability away from Γ wasn't calculated.", "The remaining notes are on the crystal's structure and ground state.", "The measured crystal that matches it was made under high pressure, and may be only metastable at normal pressure.", "A real form can lie above another if it is made at high pressure or temperature. DFT can also misrank two forms, as r²SCAN puts rutile above anatase, and hcp Co above bcc.", "The gap in r²SCAN is typically 20 to 30% too narrow, by our tests."], "values": {"static_permittivity": 14.9, "electronic_permittivity": 3.09, "ionic_permittivity": 11.8, "refractive_index": 1.76, "principal_refractive_indices": [1.753, 1.758, 1.763], "birefringence": 0.01, "reflectance_below_the_gap": 0.076, "electronic_polarisability_Å3_per_formula_unit": 5.87, "static_permittivity_tensor": [[20.1, 0, 0], [0, 12.6, 0], [0, 0, 12.1]], "electronic_permittivity_tensor": [[3.07, 0, 0], [0, 3.11, 0], [0, 0, 3.09]], "born_charges_e": [{"site": "Mg", "mean": 2.21, "tensor": [[2.34, 0, 0], [0, 2.08, 0], [0.05, 0, 2.23]]}, {"site": "Al1", "mean": 2.89, "tensor": [[2.75, 0, -0.05], [0, 3.03, 0], [-0.03, 0, 2.89]]}, {"site": "Al2", "mean": 2.88, "tensor": [[2.81, 0, -0.14], [0, 3.02, 0], [-0.13, 0, 2.81]]}, {"site": "O1", "mean": -1.98, "tensor": [[-1.92, 0, -0.02], [0, -2.05, 0], [0.02, 0, -1.96]]}, {"site": "O2", "mean": -2.04, "tensor": [[-2.27, 0, -0.05], [0, -2.07, 0], [-0.06, 0, -1.78]]}, {"site": "O3", "mean": -1.99, "tensor": [[-1.92, 0, 0.02], [0, -2.09, 0], [-0.03, 0, -1.97]]}, {"site": "O4", "mean": -1.98, "tensor": [[-1.8, 0, 0.18], [0, -1.92, 0], [0.2, 0, -2.22]]}], "infrared_active_frequencies_cm-1": [117, 165, 173, 212, 226, 232, 273, 283, 304, 338, 355, 372, 382, 391, 395, 419, 438, 468, 484, 490, 526, 558, 588, 600, 604, 604, 718, 727, 771, 778, 826, 830], "permittivity_that_each_adds": [2.08, 0.03, 0.49, 0.59, 0.33, 0.0, 1.15, 1.84, 0.78, 0.03, 0.02, 0.09, 0.02, 0.02, 0.09, 0.0, 1.87, 0.42, 0.28, 0.38, 0.13, 0.3, 0.25, 0.28, 0.0, 0.32, 0.01, 0.0, 0.0, 0.0, 0.03, 0.0], "other_optical_frequencies_cm-1": [137, 155, 160, 168, 171, 205, 208, 210, 211, 241, 254, 269, 281, 284, 309, 340, 362, 371, 381, 388, 399, 410, 416, 431, 437, 439, 447, 450, 466, 482, 487, 490, 501, 517, 533, 570, 598, 602, 608, 611, 638, 651, 671, 684, 707, 715, 743, 826, 862], "highest_polar_longitudinal_frequency_cm-1": 901}, "measured": ["Measured on MgAl2O4 (Fd-3m): electronic permittivity 2.95 (square of refractive index, labelled sodium D line).", "Measured on MgAl2O4 (Fd-3m): electronic permittivity 2.77 (300 K, infrared reflectance).", "Measured on MgAl2O4 (cubic spinel, Fd-3m): highest zone-centre phonon 768 cm⁻¹ (single crystal, confocal Raman).", "Measured on MgAl2O4 (spinel, Fd-3m): refractive index 1.719 (ceramic, at 546 nm).", "Measured on MgAl2O4 (Fd-3m): refractive index 1.718 (powder, at 589 nm, grain immersion).", "Measured on MgAl2O4 (spinel, Fd-3m): refractive index 1.72 (visible light).", "Measured on MgAl2O4 (Fd-3m): static permittivity 8.2.", "Measured on MgAl2O4 (spinel, Fd-3m): static permittivity 8.5.", "Measured on MgAl2O4 (spinel, Fd-3m): static permittivity 8.4 (single crystal, 100 Hz to 100 kHz)."], "structure": {"cell": {"a": 8.661, "b": 2.784, "c": 9.932}, "sites": [["Mg", "4c", 0.2451, 0.25, 0.1524], ["Al", "4c", 0.0585, 0.25, 0.3834], ["Al", "4c", 0.0868, 0.25, 0.8967], ["O", "4c", 0.0883, 0.25, 0.5706], ["O", "4c", 0.2992, 0.25, 0.8315], ["O", "4c", 0.3799, 0.25, 0.5292], ["O", "4c", 0.4638, 0.25, 0.2838]], "relaxed_in": "r²SCAN", "starting_structure": "a measured one from the Crystallography Open Database"}, "ground_state": {"method": "r²SCAN", "program": "dft", "energy_above_hull_meV_per_atom": 90, "magnetic_order": "none"}, "notes_on_the_results": {"notes": ["Of the 11.8 that the ions add to the mean permittivity, 2.08 comes from the vibration at 117 cm⁻¹ (kinetic energy 62% O, 24% Al and 14% Mg), 1.87 from that at 438 cm⁻¹ (62% O and 37% Al) and 1.84 from that at 283 cm⁻¹ (67% Mg and 28% O). The polar vibrations' mean frequency, weighted by what each adds and taken over inverse squares, is 215 cm⁻¹.", "The lowest optical vibration's kinetic energy is 62% O, 24% Al and 14% Mg, and the highest one's 72% O and 25% Al.", "The structure's symmetry forbids piezoelectricity.", "The remaining notes are on the crystal's structure and ground state.", "The crystal lies 90 meV per atom above another structure of this formula, a measured one (COD 9005807) in space group Fd-3m."]}, "run_times": {"this_property": ["r²SCAN DFPT Γ-point phonons, permittivity and Born charges with their ground state (28 atoms, 40 k-points, 160-point k-mesh for the field's response in a reduced basis): 24 min on 4 vCPUs (Intel Xeon Platinum 8488C)."]}}